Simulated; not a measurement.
{"material": "amorphous Nd₀.₆Sc₀.₄O₁.₀₉N₀.₂₇ on GaN", "family": "amorphous insulators on GaN and silicon carbide", "design": {"channel": "GaN", "host": "Nd", "guest": "Sc", "share": 0.4, "nitrogen": 0.2}, "what": "band alignment of amorphous Nd₀.₆Sc₀.₄O₁.₀₉N₀.₂₇ on GaN(0001)", "method": "The line-up is the mean of 10 stacks in r²SCAN, and the insulator's edges are the median of 6 vibrating cells in dielectric-dependent PBE0. All were quenched with the learned potential PET-MAD. The channel's edges are HSE06's, with spin–orbit coupling. The code is our DFT code, but for the channel's lattice and spin–orbit shift and the permittivity, which are VASP's. The interfaces are abrupt, with no interlayer. A stack has a gap if r²SCAN gives it over 0.3 eV at its one k-point. The others are averaged in, and the barriers are unsound if they are the majority. The optical permittivity is from r²SCAN in VASP.", "check_against_measurements": {"summary": "Barriers for holes were compared with 18 photoemission values from three groups, mostly of simple oxides on GaN. A change of insulator within one group's values was 0.63 eV off, against 1.03 eV for predicting no change, but among the metal oxides alone it was hardly better than predicting no change. Barriers for electrons failed the same check (1.6 eV off, no better than no change), and oxynitrides, the interface's own dipole and the other properties are unchecked.", "properties": {"barrier for holes": {"bar": "missed, with an error in a change of 0.63 eV, where 0.5 was allowed and predicting no change gives 1.03", "least_change_taken_as_resolved": "0.65 eV"}}, "failed": {"barrier for electrons": "an error in a change of 1.63 eV, against a bar of 0.50 and 1.60 for predicting no change"}}, "known_limit": "Against 12 measured cases on GaN and SiC, ten of this method's conduction edges were within about 0.8 eV, as often high as low. MgO's was about 3 eV too low, and that of an oxide of Al and Ti 1.5 eV too high. So a change in the barrier for electrons between insulators was no better than predicting none. Where our DFT code holds a lanthanide's 4f shell in the core, it uses pslibrary's PAW files with an added f projector. That projector was set by agreement with VASP, so a repeat in VASP isn't wholly independent.", "caveats": ["The learned potential treated Nd as La. DFT has Nd with its 4f shell in the core, so the edges leave out any 4f levels.", "By our own rule, a cell is partly crystallised if its cations' strongest Bragg peak is over half a perfect crystal's. Glassy ones have 0.15 to 0.4 of it, and some lie between.", "The hybrid's gaps of these glasses can miss those of real films by about 2 eV either way. Silica's is 9.9 eV against a measured 8.9 (Afanas'ev and Stesmans, 2000), and MgO's barriers on GaN are 2.3 eV for holes and 0.1 for electrons, against a measured 1.2 and 2.8 (Supardan and colleagues, 2019)."], "percent_of_stacks_with_a_gap": 80.0, "channel_gap_ev": 3.154, "values": {"electron_barrier_ev": 1.12, "hole_barrier_ev": -0.621, "insulator_gap_ev": 3.653, "density_g_cm3": 5.545, "optical_permittivity": 4.717}, "standard_errors_of_sampling": {"electron_barrier_ev": 0.144, "hole_barrier_ev": 0.153, "insulator_gap_ev": 0.111, "density_g_cm3": 0.055, "optical_permittivity": 0.052}, "partly_crystallised_but_counted_with_the_rest": {"stacks": "0 of 10", "cells_of_the_glass": "0 of 6"}, "definitions": "The barrier for holes is the channel's valence edge less the insulator's, and that for electrons is the insulator's conduction edge less the channel's. By our own rule, the glass's valence edge passes over one filled level for every 20 anions, which in oxides usually puts it 0.2 to 0.7 eV under the highest, and with nitrogen can put it further. Its conduction edge passes over up to as many empty levels that are spread over fewer than ten atoms.", "run_times": ["r²SCAN and HSE06 on the channel's crystal in our DFT code (4 atoms): 11 s on 16 vCPUs (Intel Xeon).", "melt, quench and vibrations of the glass with PET-MAD, 6 runs (99 atoms): 1,910 to 2,175 s each on 4 vCPUs (AMD EPYC).", "r²SCAN relaxation of the glass in our DFT code, 6 runs (99 atoms): 373 to 821 s each on 16 vCPUs (Intel Xeon).", "levels of the glass in our DFT code, once with HSE06 and twice with dielectric-dependent PBE0, 6 runs (99 atoms): 440 to 670 s each on 16 vCPUs (Intel Xeon).", "melt and quench of the insulator on the channel with PET-MAD, 10 runs (282 atoms): 551 to 1,430 s each on 16 vCPUs (AMD EPYC, Intel Xeon).", "r²SCAN relaxation of the stack in our DFT code, 10 runs (372 atoms): 757 to 1,486 s each on 16 vCPUs (Intel Xeon)."]}